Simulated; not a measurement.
{"molecule": "RhCl(CO)3", "what": "The cross section and rate for the ionisation of tricarbonylchlororhodium by electrons, with its polarisability, in the gas", "formula": "C3ClO3Rh", "ligands": {"CO": "carbonyl"}, "about": "Each species is calculated as one molecule in vacuum, in its lowest form found. Molecules are chosen to fill series, and some have never been made.", "series": ["The ions of MCl(CO)3, in the gas", "The ions of Rh(CO)3X, in the gas", "The ions of RhCl(CO)ₙ, in the gas"], "method": {"structure": "The lowest form found of the neutral, a singlet, from starts that the learned potential OrbMol-v2 proposed. It was relaxed in ωB97X-D3(BJ), in PySCF.", "cross_section": "The binary-encounter-Bethe (BEB) model of Kim and Rudd (Phys. Rev. A 50, 3954), a formula with no fitted constant, on the binding and kinetic energies of Hartree–Fock orbitals from PySCF 2.15.1. Those are in def2-TZVP. The level with the largest share (95%) of the orbital that ωB97X-D3(BJ)'s ion lacks is moved to ωB97M-V's vertical ionisation energy, as is any that lies above that, and the others keep Hartree–Fock's energies, which are often too deep. The rates depend strongly on those levels, so they're rougher than the peak. It's the total over all the ions that a collision gives, but leaves out excitation followed by autoionisation. Orbitals of like energies are listed together. Atoms beyond Ne have that basis uncontracted, and SBKJC core potentials, after Huo and Kim (Chem. Phys. Lett. 319, 576). Ionisation from those cores is left out.", "on_G₀W₀'s_levels": "The same sum, on ωB97X-D3(BJ)'s orbitals in that basis, with their binding energies from PySCF's G₀W₀ (density-fitted, by analytic continuation), and with no level moved. Each estimates a band of the photoelectron spectrum, without spin–orbit coupling, though beyond about 20 eV a real band often breaks up into satellites. Levels that DFT puts deeper than 40 eV only keep DFT's energies, and are marked so. A level's make-up is Löwdin's, in the free atoms' orbitals.", "dipole_and_polarisability": "ωB97M-V without its VV10 term, in PySCF, with all electrons in x2c-TZVPPall and diffuse functions. The polarisability is the electronic part alone, from the dipole in small static fields."}, "checks_against_measurements": ["On 1 measured peak cross section of a transition metal's compound, BEB on Hartree–Fock's levels is off by 0.30 Å² (2.0%), but that is too few to judge. BEB on G₀W₀'s levels is off by 9.7%.", "The rates, and the cross sections away from the peak, aren't checked.", "On 23 measured first photoelectron bands of transition metals' compounds (mostly closed shells), G₀W₀ is off by a mean of 0.25 eV (2.6%) and at most 0.7 eV, which passes the limit of 5% that was set beforehand. Their deeper levels aren't checked.", "On 16 measured polarisabilities (of hydrides, halides, three metallocenes and OsO4), ωB97M-V is off by a mean of 0.31 Å³ (3.6%), which passes the limit of 6% that was set beforehand, as do its trends. It had no case like this one, so this counts as unchecked."], "vertical_ionisation_energy_eV": {"ωB97M-V": 9.21, "PBE0-D3(BJ)": 9.24, "r²SCAN-D4": 9.29, "B2GP-PLYP-D3(BJ)": 9.46, "CCSD(T)": 9.33}, "Hartree–Fock_orbitals_[binding_eV,kinetic_eV,electrons]": [[10.4, 37.7, 2], [10.7, 31.6, 2], [10.9, 61.1, 2, "moved to the ionisation energy"], [12.3, 32.4, 2], [12.4, 70.5, 2], [12.9, 55.7, 2], [13.8, 63.6, 2], [17.5, 50.5, 2], [18.5, 53.5, 10], [19.0, 51.7, 4], [20.2, 52.1, 2], [22.9, 71.1, 4], [23.4, 64.2, 2], [27.5, 15.2, 2], [42.4, 78.3, 6], [65.5, 64.7, 6], [103.0, 43.2, 2], [310.8, 436.2, 6], [563.3, 794.4, 6]], "BEB_cross_section_Å²": {"10 eV": 0.0803, "12 eV": 0.614, "15 eV": 2.07, "20 eV": 4.57, "30 eV": 9.32, "50 eV": 13.8, "70 eV": 15.2, "100 eV": 15.4, "200 eV": 13.0, "500 eV": 8.02, "1000 eV": 4.97}, "its_peak": {"eV": 88, "Å²": 15.5}, "BEB_rate_coefficient_for_Maxwellian_electrons_m³_per_s": {"kT = 2 eV": {"value": 3.4e-16, "with_the_methods'_highest_and_lowest_ionisation_energies": [3.2e-16, 3.4e-16]}, "kT = 3 eV": {"value": 2.7e-15, "with_the_methods'_highest_and_lowest_ionisation_energies": [2.6e-15, 2.7e-15]}, "kT = 5 eV": {"value": 1.8e-14, "with_the_methods'_highest_and_lowest_ionisation_energies": [1.7e-14, 1.8e-14]}, "kT = 10 eV": {"value": 9.5e-14, "with_the_methods'_highest_and_lowest_ionisation_energies": [9.4e-14, 9.5e-14]}}, "on_G₀W₀'s_levels": {"G₀W₀_levels_[binding_eV,kinetic_eV,electrons,make-up]": [[9.2, 63.8, 2, "79% Rh 4d"], [9.5, 44.1, 2, "60% Cl 3p, 30% Rh 4d"], [9.9, 34.6, 2, "82% Cl 3p"], [10.4, 69.7, 2, "86% Rh 4d"], [11.2, 48.8, 2, "55% Rh 4d, 38% Cl 3p"], [11.6, 31.4, 2, "76% Cl 3p"], [11.9, 60.8, 2, "62% Rh 4d"], [15.4, 51.6, 2, "40% C 2s, 29% C 2p"], [16.8, 54.7, 6, "58% O 2p, 27% C 2p"], [17.3, 53.8, 8, "60% O 2p, 30% C 2p"], [17.7, 58.2, 2, "39% O 2p"], [19.9, 70.2, 4, "50% O 2p, 20% C 2s"], [20.3, 61.1, 2, "32% O 2p, 28% C 2s"], [23.4, 15.4, 2, "90% Cl 3s"], [36.1, 79.5, 6, "57% O 2s"], [57.0, 65.5, 2, "100% Rh 4p", "DFT's"], [58.3, 65.0, 4, "98% Rh 4p", "DFT's"], [91.2, 43.9, 2, "96% Rh 4s", "DFT's"], [284.2, 435.4, 6, "99% C 1s", "DFT's"], [526.4, 793.7, 6, "100% O 1s", "DFT's"]], "BEB_cross_section_Å²": {"10 eV": 0.149, "12 eV": 1.09, "15 eV": 3.01, "20 eV": 6.27, "30 eV": 11.8, "50 eV": 16.7, "70 eV": 18.0, "100 eV": 18.0, "200 eV": 15.0, "500 eV": 9.15, "1000 eV": 5.64}, "its_peak": {"eV": 83, "Å²": 18.2}, "BEB_rate_coefficient_for_Maxwellian_electrons_m³_per_s": {"kT = 2 eV": 5.4e-16, "kT = 3 eV": 4e-15, "kT = 5 eV": 2.4e-14, "kT = 10 eV": 1.2e-13}, "agreement": "Its first level, at 9.16 eV, is 1% below ωB97M-V's vertical ionisation energy without its spin–orbit shift. Its peak is 18% above that on Hartree–Fock's levels, and its rate at kT = 3 eV is 48% above theirs."}, "in_ωB97M-V": {"dipole_moment_D": 3.5, "mean_polarisability_Å³": 13.8}, "atoms_in_ωB97X-D3(BJ)_Å": "Rh 0.000 0.000 0.000; Cl 0.592 2.233 -0.094; C -1.590 0.581 0.968; O -2.491 0.961 1.524; C 1.651 -0.361 -0.971; O 2.614 -0.522 -1.530; C -0.480 -1.802 0.072; O -0.773 -2.898 0.113", "run_times": ["ωB97X-D3(BJ) relaxations of a neutral species, with its vibrations, and its single points in four functionals and with spin–orbit coupling, and its ions at that structure, its Hartree–Fock orbitals and its dipole in small fields, in PySCF (8 atoms): 1,418 s on 8 vCPUs (Intel Xeon).", "a repeat of a neutral's Hartree–Fock orbitals, in PySCF (8 atoms): 20 s on 16 vCPUs (AMD EPYC).", "ωB97X-D3(BJ) single points of a neutral and its cation, with the neutral's Hartree–Fock orbitals and G0W0 levels, in PySCF (8 atoms): 111 s on 8 vCPUs (Intel Xeon)."]}